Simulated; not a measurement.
{"formula": "NbCo4In", "space_group": "F-43m", "property": "plasma frequency and Fermi velocity", "method": {"name": "r²SCAN", "program": "The DFT code and BoltzTraP2 26.3.1", "known_error": "In our tests on 28 metals, its plasma frequencies missed the measured ones by 13% in the median and were mostly too high, most of all in the magnets Fe and FeSn, at 1.7 and 2.6 times the measured."}, "notes": ["BoltzTraP2 interpolated the bands from 220 irreducible k-points. The sums over the Fermi surface are at 300 K, without spin–orbit coupling. The plasma frequency is Drude's, unscreened. All electrons are taken to have one mean free path λ, which isn't calculated. Correlations that make electrons heavier are left out.", "These are the figures of the magnetic order that is given, and can change much with that order.", "The remaining notes are on the crystal's structure and ground state.", "r²SCAN puts the magnetic metals Cr, Fe and Co too low in energy beside many of their compounds, so one that has been made can seem unstable, most of all where that element is among its competing phases.", "r²SCAN can give a metal moments that are too large, or that the real one lacks, and can choose the wrong order."], "structure": {"cell": {"a": 6.834}, "sites": [["Nb", "4a", 0, 0, 0], ["Co", "16e", 0.6259, 0.6259, 0.6259], ["In", "4c", 0.25, 0.25, 0.25]], "relaxed_in": "r²SCAN", "starting_structure": "a calculated one from the Alexandria database"}, "values": {"plasma_frequency_eV": 2.41, "rms_fermi_velocity_1e5_m_per_s": 1.76, "resistivity_times_mean_free_path_1e-16_ohm_m2": 15.7, "spin_polarisation_of_current_percent": -65}, "ground_state": {"method": "r²SCAN", "program": "dft", "energy_above_hull_meV_per_atom": 79, "magnetic_order": "ferromagnetic"}, "notes_on_the_results": {"notes": ["The mean plasma frequency is 1.00 eV for the majority spin and 2.19 eV for the minority spin, which add in squares. In these sums the two spins have 0.04 and 0.91 states per eV and atom, with root-mean-square velocities of 3.43 and 1.63 × 10⁵ m/s. With one relaxation time, the current's spin polarisation is 65%, in favour of the minority spin.", "The remaining notes are on the crystal's structure and ground state.", "The search of magnetic orders also led to another form, with space group R3m and 13.32 Å³ per atom, which is 3 meV per atom lower."]}, "run_times": {"this_property": ["r²SCAN single point with band energies, 2 runs (6 atoms, 10×10×10 k-mesh, spin-polarised): 17 s (bands at 45 k-points) and 28 s (bands at 104 k-points) on 4 vCPUs.", "r²SCAN single point with band energies, 3 runs (6 atoms, 10×10×10 k-mesh, spin-polarised): from 16 s (bands at 220 k-points) to 20 s (bands at 320 k-points) on 16 vCPUs (AMD EPYC), summing to 56 s.", "BoltzTraP2, band interpolation and Boltzmann transport, 3 runs (6 atoms, 11 bands): from 8 s (45 irreducible k-points) to 9 s (220 irreducible k-points) on 4 vCPUs (AMD EPYC), summing to 26 s.", "Together these used 20 vCPU-minutes."]}}